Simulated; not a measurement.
{"formula": "NbNi4Cu", "space_group": "F-43m", "property": "relaxed structure and formation energy", "method": {"name": "r²SCAN", "program": "dft", "known_error": "On alloys and other crystals with few anions or none in our tests, it missed measured formation enthalpies by 0.05 eV per atom and volumes by 1.5% on average. Its competing phases and elements may have used any of our builds. Put on one zero, their energies agreed within 0.13 meV per atom in nine of ten, but about one magnetic run in fifty ended in another state."}, "notes": ["A learned potential took the relaxation's first steps, and DFT finished it. No distortion of lower symmetry was looked for, except any that an order of spins or orbitals brings, so the crystal may be unstable against one.", "The hull is built from a list of measured and predicted phases of these elements, in the same method. Most of those were relaxed by a learned potential and then loosely by DFT, which in a few left the potential's cell as it was.", "In our tests the cohesive energies of 22 transition metals missed by 0.4 eV per atom on average, and a compound carries its elements' errors in proportion.", "The states at the Fermi level are averaged over about 0.1 eV.", "The formation energy is relative to bcc Nb, ferromagnetic fcc Ni and fcc Cu.", "Our list of phases has no other structure of this formula, so none was compared."], "structure": {"cell": {"a": 6.566}, "sites": [["Nb", "4a", 0, 0, 0], ["Ni", "16e", 0.6245, 0.6245, 0.6245], ["Cu", "4c", 0.25, 0.25, 0.25]], "relaxed_in": "r²SCAN", "before_relaxation": {"source": "a calculated one from the Alexandria database", "space_group": "F-43m", "cell": {"a": 6.642}, "sites": [["Nb", "4a", 0, 0, 0], ["Ni", "16e", 0.6245, 0.6245, 0.6245], ["Cu", "4c", 0.25, 0.25, 0.25]]}}, "values": {"formation_energy_eV_per_atom": -0.167, "energy_above_hull_meV_per_atom": 21, "cohesive_energy_eV_per_atom": 4.99, "band_gap_eV": 0.0, "states_at_fermi_level_per_eV_per_atom": 0.5, "unenhanced_sommerfeld_coefficient_mJ_per_K2_per_mol_of_atoms": 1.19, "density_g_per_cm3": 9.18, "volume_Å3_per_atom": 11.79, "magnetic_order": "none", "dimensions_of_bonding": 3, "is_polar": false, "nearest_neighbours_Å": {"Ni–Ni": 2.31, "Nb–Ni": 2.72, "Ni–Cu": 2.72}, "neighbours": {"Nb": "12 Ni at 2.72 Å and 4 Cu at 2.84 Å", "Ni": "6 Ni (3 at 2.31 and 3 at 2.33 Å), 3 Cu at 2.72 Å and 3 Nb at 2.72 Å [icosahedron]", "Cu": "12 Ni at 2.72 Å and 4 Nb at 2.84 Å"}, "lowest_mixture_of_other_formulas": [{"formula": "NbNi3", "space_group": "Pmmn", "share_of_atoms": 0.667, "formation_energy_eV_per_atom": -0.281, "structure_is_from": "the Materials Project"}, {"formula": "Cu", "share_of_atoms": 0.167}, {"formula": "Ni", "share_of_atoms": 0.167}], "energy_above_that_mixture_meV_per_atom": 21}, "notes_on_the_results": {"notes": ["The relaxed crystal is itself among the listed phases, one from Alexandria.", "No lower state came from starting with parallel or opposed spins. The first, coarse run had moments, which died in the relaxation."]}, "run_times": {"relaxation_and_ground_state": ["The learned potential PET-OMat, first guess at the structure, which DFT may not use (6 atoms): 10 s on 4 vCPUs (AMD EPYC).", "r²SCAN single point, 12 runs: from 7 s (6 atoms, 432 k-points, light settings) to 42 s (12 atoms, 256 k-points, spin-polarised, light settings) on 4 vCPUs (AMD EPYC), summing to 3.5 min.", "r²SCAN relaxation, 2 runs (6 atoms, 8×8×8 k-mesh, spin-polarised, 5 steps): 17 to 18 s each on 4 vCPUs (AMD EPYC).", "r²SCAN single point with band energies (6 atoms, 9×9×9 k-mesh, bands at 108 k-points): 13 s on 4 vCPUs (AMD EPYC).", "Together these used 18 vCPU-minutes."]}}